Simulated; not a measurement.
{"formula": "Eu2Mg3H10", "space_group": "C2/m", "property": "band gap", "method": {"name": "HSE06, without phonons or spin–orbit coupling", "program": "our DFT code", "known_error": "In our tests on three rock-salt chalcogenides of divalent europium, HSE06's gap was 1 to 1.5 eV narrower than the measured one, and we have no test on its other compounds."}, "notes": ["With divalent europium this gap depends on the code: VASP's is usually about 0.3 eV narrower than our DFT code's.", "HSE06 with spin–orbit coupling isn't set up here for magnets.", "Coordinates of k are in the reciprocal axes of the conventional cell.", "The remaining notes are on the crystal's structure and ground state.", "The measured crystal that matches it was made under high pressure, and may be only metastable at normal pressure.", "r²SCAN can make the volume of a compound of divalent Eu 5% too small.", "r²SCAN puts europium's filled 4f states too high, so the real gap may be much wider than r²SCAN's.", "r²SCAN can choose the wrong magnetic order, or give one to a crystal that really has none."], "structure": {"cell": {"a": 17.378, "b": 5.62, "c": 7.246, "beta": 110.93}, "sites": [["Eu", "4i", 0.1165, 0, 0.722], ["Eu", "4i", 0.2231, 0, 0.3186], ["Mg", "4g", 0, 0.2415, 0], ["Mg", "4i", 0.3245, 0, 0.9755], ["Mg", "4i", 0.4248, 0, 0.5524], ["H", "4e", 0.25, 0.25, 0], ["H", "4h", 0, 0.2642, 0.5], ["H", "4i", 0.0118, 0, 0.1919], ["H", "4i", 0.2597, 0, 0.702], ["H", "4i", 0.3638, 0, 0.2579], ["H", "4i", 0.4808, 0, 0.823], ["H", "8j", 0.1151, 0.2244, 0.0337], ["H", "8j", 0.1542, 0.2526, 0.4817]], "relaxed_in": "r²SCAN", "starting_structure": "a measured one, of the deuterated compound, from the Crystallography Open Database"}, "values": {"band_gap_eV": 2.18, "gap_type": "direct", "valence_top_at": "zone-boundary point k = (0, 0, 0.5)", "conduction_bottom_at": "zone-boundary point k = (0, 0, 0.5)", "least_direct_gap_eV": 2.18, "band_gap_with_spin_orbit_eV": null}, "ground_state": {"method": "r²SCAN", "program": "our DFT code", "energy_above_hull_meV_per_atom": 14, "band_gap_eV": 0.63, "magnetic_order": "ferromagnetic"}, "notes_on_the_results": {"notes": ["Both edges belong to the majority spin."]}, "run_times": {"this_property": ["Our DFT code, HSE06 single point with band energies (30 atoms, 36 k-points, bands at 6 k-points, spin-polarised): 67 s on 16 vCPUs (AMD EPYC)."]}}